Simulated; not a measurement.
{"formula": "VS4", "space_group": "C2/c", "property": "lattice thermal conductivity", "of": {"temperature_K": 600}, "method": {"name": "the phonons' Boltzmann equation with three-phonon, four-phonon and isotope scattering but none by spins, and wave-like tunnelling between branches, on forces from r²SCAN+rVV10", "program": "The DFT code, phono3py 4.13 and FourPhonon 1.3, with our own scripts for the force constants", "known_error": "In our test of r²SCAN+rVV10 near 300 K on 14 crystals of layers or chains, and none of molecules, it was typically a factor of 1.4 from the measured value, and mostly too high. None of those was a metal or a magnet, or held hydrogen."}, "notes": ["The conductivity is a mean over directions, for the perfect lattice as it is at 0 K, whether or not that survives to this temperature.", "The force constants were fitted to the forces in 36 randomly displaced supercells, with Born charges found by perturbation theory with PBEsol+U, on the crystal as relaxed in that.", "Across weak bonds the value is the least sure: in three layered crystals, other random supercells moved it by 11 to 24%, and the ratio of the best direction to the worst by up to 37%.", "The forces are those of the antiferromagnetic state that was calculated, at 0 K. Heat that the spins carry is left out, and so is their scattering of phonons. That scattering would lower the lattice's part, above all where the spins are disordered. In our test at 300 K, MnF₂, MnO and MnTe, and NiO and Fe₂O₃ with a U, came out at 0.7 to 1.4 times their measured conductivities, but Cr₂O₃ at 3.4 times.", "The strongest bonds set the cubic forces' share, which says little of a loosely held atom.", "The carriers' medians are weighted by the heat that each mode carries, and that of the free path needn't be the product of the other two. These medians follow whichever modes still carry the heat, so more scattering can raise them.", "The carriers' speed along a direction is only its part that way, and the figures that name no direction are of the mean.", "Branches are counted from the lowest at each wavevector.", "The phonons' mesh has 350 wavevectors, and a listed mode's share of the heat is that of all its equivalent wavevectors together. The modes nearest Γ also stand for the longer waves that the mesh misses, so their shares, and those of the lowest frequencies, depend on the mesh. The four-phonon rates are sampled at random, so the lifetime and share of a mode that is scattered mostly that way can be far off.", "Tunnelling between branches is in the conductivity, and is left out of the shares of the heat and of the medians. Tunnelling isn't calculated again for any figure in grains, with one isotope or without four-phonon scattering.", "The grains' walls are taken to scatter every phonon.", "The heat capacity and the diffusivity too are the vibrations' alone.", "Wavevectors q are in the reciprocal axes of the conventional cell.", "The remaining notes are on the crystal's structure and ground state.", "Without a U, the gap in r²SCAN+rVV10 of a compound with moments on an open d shell can be several times too narrow.", "r²SCAN+rVV10 can choose the wrong magnetic order, or give one to a crystal that really has none."], "values": {"conductivity_W_per_m_K": 3.3, "conductivity_by_axis_W_per_m_K": {"a": 6.5, "b": 0.58, "c": 0.91}, "principal_conductivities_W_per_m_K": [0.58, 0.62, 8.7], "isotopically_pure_conductivity_W_per_m_K": 3.3, "conductivity_in_100_nm_grains_W_per_m_K": 2.7, "lattice_thermal_diffusivity_mm2_per_s": 1.7, "isochoric_heat_capacity_MJ_per_m3_K": 1.89, "heat_carriers": {"median_free_path_nm": 17, "median_speed_km_per_s": 3.4, "median_lifetime_ps": 4.9, "percent_of_heat_capacity_that_carries_half_the_heat": 1.6}, "heat_carriers_along_the_best_direction": {"median_speed_km_per_s": 3.6, "median_lifetime_ps": 4.5, "percent_of_heat_capacity_that_carries_half_the_heat": 1.4}, "heat_carriers_along_the_worst_direction": {"median_speed_km_per_s": 1.3, "median_lifetime_ps": 7.5, "percent_of_heat_capacity_that_carries_half_the_heat": 0.31}, "frequency_below_which_heat_is_carried_cm-1": {"50%": 60, "90%": 138}, "percent_of_heat_by_frequency_cm-1": {"0 to 20": 6, "20 to 40": 30, "40 to 60": 15, "60 to 80": 9, "80 to 100": 13, "100 to 120": 13, "120 to 140": 6, "140 to 160": 4, "160 to 180": 2, "over 180": 4}, "percent_of_heat_by_branch": {"1": 16, "2": 14, "3": 18, "4": 2, "5": 4, "6": 4, "7 to 60": 41}, "modes_that_carry_the_most_heat": [{"branch": 3, "at": "q = (1/5, 1/5, 0)", "equivalent_wavevectors": 4, "frequency_cm-1": 37, "speed_km_per_s": 6.1, "lifetime_ps": 26, "percent_of_heat": 5.4}, {"branch": 3, "at": "q = (1/5, 0, 0)", "equivalent_wavevectors": 2, "frequency_cm-1": 36, "speed_km_per_s": 6.4, "lifetime_ps": 23, "percent_of_heat": 2.6}, {"branch": 2, "at": "q = (0, 2/5, 1/7)", "equivalent_wavevectors": 4, "frequency_cm-1": 30, "speed_km_per_s": 4.7, "lifetime_ps": 16, "percent_of_heat": 1.6}, {"branch": 3, "at": "q = (0, 0, 1/7)", "equivalent_wavevectors": 2, "frequency_cm-1": 28, "speed_km_per_s": 5.1, "lifetime_ps": 16, "percent_of_heat": 1.5}, {"branch": 2, "at": "q = (1/5, 0, −1/7)", "equivalent_wavevectors": 2, "frequency_cm-1": 15, "speed_km_per_s": 4.6, "lifetime_ps": 19, "percent_of_heat": 1.5}, {"branch": 3, "at": "q = (2/5, 1/5, −1/7)", "equivalent_wavevectors": 4, "frequency_cm-1": 49, "speed_km_per_s": 5.5, "lifetime_ps": 9.4, "percent_of_heat": 1.4}, {"branch": 1, "at": "q = (1/5, 1/5, −1/7)", "equivalent_wavevectors": 4, "frequency_cm-1": 17, "speed_km_per_s": 3.9, "lifetime_ps": 15, "percent_of_heat": 1.4}, {"branch": 3, "at": "q = (2/5, 0, −1/7)", "equivalent_wavevectors": 2, "frequency_cm-1": 48, "speed_km_per_s": 6.0, "lifetime_ps": 11, "percent_of_heat": 1.0}], "heat_capacity_weighted_anharmonic_linewidth_percent_of_frequency": 3.0, "that_linewidth_without_four_phonon_scattering_percent": 1.7, "cubic_forces_at_classical_thermal_displacements_percent_of_harmonic": 24, "four_phonon_percent_of_heat_carrying_phonons_scattering": 16, "tunnelling_percent_of_conductivity": 8}, "structure": {"cell": {"a": 12.807, "b": 10.345, "c": 6.792, "beta": 110.87}, "sites": [["V", "8f", 0.1259, 0.2486, 0.3759], ["S", "8f", 0.0168, 0.3464, 0.0278], ["S", "8f", 0.0318, 0.1509, 0.0422], ["S", "8f", 0.2225, 0.2021, 0.7443], ["S", "8f", 0.247, 0.0687, 0.5467]], "relaxed_in": "r²SCAN+rVV10", "starting_structure": "a measured one from the Crystallography Open Database"}, "ground_state": {"method": "r²SCAN+rVV10", "program": "dft", "energy_above_hull_meV_per_atom": 0, "magnetic_order": "antiferromagnetic"}, "notes_on_the_results": {"notes": ["The direction of the lowest principal value lies along b.", "The conductivity would be 22% higher without four-phonon scattering, and 1% lower in the relaxation-time approximation.", "Our own correction for the longest sound waves, which phono3py's mesh samples poorly, gives 7% of the conductivity.", "A separate calculation of its harmonic spectrum, by frozen waves, found no imaginary mode at its own wavevectors."]}, "run_times": {"this_property": ["Drawing of randomly displaced supercells: 3 s on 4 vCPUs (AMD EPYC).", "r²SCAN+rVV10 single point, 39 runs (spin-polarised): from 32 s (200 atoms, 1 k-point) to 3.8 min (200 atoms, 2×2×2 k-mesh) on 16 vCPUs (AMD EPYC), summing to 49 min.", "r²SCAN+rVV10 single point (200 atoms, 2×2×2 k-mesh, spin-polarised): 3.2 min on 32 vCPUs (AMD EPYC).", "PBEsol+U single point, 2 runs (40 atoms, 16 k-points, spin-polarised): 12 to 14 s each on 16 vCPUs (AMD EPYC).", "PBEsol+U search for the lowest filling of the orbitals (40 atoms, 4 k-points, spin-polarised, light settings): 17 s on 4 vCPUs (AMD EPYC).", "PBEsol+U relaxation, 2 runs (40 atoms, spin-polarised): 29 s (54 k-points, 2 steps) and 35 s (16 k-points, 10 steps) on 16 vCPUs (AMD EPYC).", "PBEsol+U single point with band energies, 2 runs (40 atoms, 54 k-points, spin-polarised): 36 s (bands at 30 k-points) and 56 s (bands at 55 k-points) on 16 vCPUs (AMD EPYC).", "PBEsol+U DFPT permittivity and Born charges with their ground state (40 atoms, 24 k-points, 144-point k-mesh for the field's response in a reduced basis, spin-polarised): 25 min on 32 vCPUs (Intel Xeon).", "phono3py and FourPhonon, phonon Boltzmann transport with three-phonon scattering and randomly sampled four-phonon processes, after a fit of force constants to given forces (20 atoms, 350 three-phonon q-points): 5.8 min on 16 vCPUs (AMD EPYC).", "Together these used 30 vCPU-hours."]}}